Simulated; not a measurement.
{"series": "Core levels after adsorption of compounds of Hf on hydroxylated α-Al₂O₃(0001), with 15.3 bridging OH per nm²", "what_changes": "the ligands", "about": "These values are gathered from the members' own records, and the series may have further members that aren't given here. A pair of members is compared in the methods that have both. The methods disagree on it if two put it in opposite orders, each by more than any stated margin, and it's otherwise too close to tell if one is within that margin. Signs are counted likewise. A percentage is null where the mean size is within the margin. Agreement between methods doesn't show that they're right.", "quantities": [{"quantity": "Hf 4f7/2 binding energy from the clean face's vacuum level, in eV", "methods_and_checks": ["Plane-wave PAW DFT in VASP 6.6.1, as the difference of total energies with and without a core hole, corrected on a surface for the hole's periodic images. Each functional takes the same structure, which r²SCAN+rVV10 in our DFT code relaxed, mostly from a learned potential's proposal. Each element's binding energies are tied to one measured line, so the functionals' agreement on their size shows little, and it's their changes between members that test them. The runs have a frozen core, and on our test molecules r²SCAN's 2p shifts of Al, Si, P and S were on average 6 to 7% larger than all-electron PySCF's, by up to 0.6 eV, and some metals' were off by as large a share or more. A small shift whose initial- and final-state parts nearly cancel can be off by a larger one. A member with unlike atoms of an element gives the sort that its note names. Unless the quantity names an element, that atom can be of another element from one member to the next, as the one that binds comes first. Outside metals each face has its own zero, its vacuum level, so a change of binding energy between faces includes that of their potentials, and spectra wouldn't show it as it stands. Members can differ in their site and coverage, and their own records have the known errors."], "members": [{"member": "HfF4", "note": "4f7/2 of Hf in HfF4, bonded to 4 F, and to 3 O of the surface; its sort is unchecked against measurements", "r²SCAN": 20.85, "HSE06": 20.85, "PBEsol": 20.45}, {"member": "HfCl4", "note": "4f7/2 of Hf in HfCl4, bonded to 4 Cl, and to 3 O of the surface; its sort is unchecked against measurements", "r²SCAN": 21.34, "HSE06": 21.33, "PBEsol": 20.92}, {"member": "HfBr4", "note": "4f7/2 of Hf in HfBr4, bonded to 4 Br, and to 3 O of the surface; its sort is unchecked against measurements", "r²SCAN": 21.32, "HSE06": 21.31, "PBEsol": 20.91}, {"member": "HfI4", "note": "4f7/2 of Hf in HfI4, bonded to 4 I, and to 3 O of the surface; its sort is unchecked against measurements", "r²SCAN": 21.23, "HSE06": 21.25, "PBEsol": 20.87}, {"member": "Hf(OMe)4", "note": "4f7/2 of Hf in Hf(OMe)4, bonded to 4 O, and to 3 O of the surface; its sort is unchecked against measurements", "r²SCAN": 20.14, "HSE06": 20.14, "PBEsol": 19.79}, {"member": "Hf(OEt)4", "note": "4f7/2 of Hf in Hf(OEt)4, bonded to 4 O, and to O of the surface; its sort is unchecked against measurements", "r²SCAN": 20.87, "HSE06": 20.87, "PBEsol": 20.53}, {"member": "Hf(MeCp)2Me(OMe)", "note": "4f7/2 of Hf in Hf(MeCp)2Me(OMe) (which has no bond to the surface), bonded to O and 11 C; its sort is unchecked against measurements", "r²SCAN": 20.21, "HSE06": 20.06, "PBEsol": 19.97}, {"member": "Hf(OiPr)4", "note": "4f7/2 of Hf in Hf(OiPr)4, bonded to 4 O, and to O of the surface; its sort is unchecked against measurements", "r²SCAN": 20.73, "HSE06": 20.75, "PBEsol": 20.41}, {"member": "Hf(NEtMe)4", "note": "4f7/2 of Hf in Hf(NEtMe)4, bonded to 4 N, and to O of the surface; its sort is unchecked against measurements", "r²SCAN": 19.73, "HSE06": 19.74, "PBEsol": 19.43}, {"member": "Hf(OtBu)4", "note": "4f7/2 of Hf in Hf(OtBu)4, bonded to 4 O, and to O of the surface; its sort is unchecked against measurements", "r²SCAN": 20.59, "HSE06": 20.62, "PBEsol": 20.23}, {"member": "Hf(NEt2)4", "note": "4f7/2 of Hf in Hf(NEt2)4 (which has no bond to the surface), bonded to 4 N; its sort is unchecked against measurements", "r²SCAN": 19.58, "HSE06": 19.57, "PBEsol": 19.28}], "agreement": {"margin": 0.1, "all methods": {"on_each_member's_sign": {"agree": 11, "disagree": 0}, "on_each_pair's_order": {"agree": 49, "disagree": 0, "too_close_to_tell": 6}}, "HSE06 against r²SCAN": {"on_each_member's_sign": {"agree": 11, "disagree": 0}, "on_each_pair's_order": {"agree": 49, "disagree": 0, "too_close_to_tell": 6}, "mean_difference": -0.00909, "mean_absolute_difference_as_percent_of_the_mean_size": 0.1, "mean_absolute_difference_in_changes_between_members_as_percent_of_their_mean_size": 5.7}, "PBEsol against r²SCAN": {"on_each_member's_sign": {"agree": 11, "disagree": 0}, "on_each_pair's_order": {"agree": 49, "disagree": 0, "too_close_to_tell": 6}, "mean_difference": -0.345, "mean_absolute_difference_as_percent_of_the_mean_size": 1.7, "mean_absolute_difference_in_changes_between_members_as_percent_of_their_mean_size": 8.7}}}, {"quantity": "shift of the named atom's line from the free molecule's, in eV", "methods_and_checks": ["Plane-wave PAW DFT in VASP 6.6.1, as the difference of total energies with and without a core hole, corrected on a surface for the hole's periodic images. Each functional takes the same structure, which r²SCAN+rVV10 in our DFT code relaxed, mostly from a learned potential's proposal. Each element's binding energies are tied to one measured line, so the functionals' agreement on their size shows little, and it's their changes between members that test them. The runs have a frozen core, and on our test molecules r²SCAN's 2p shifts of Al, Si, P and S were on average 6 to 7% larger than all-electron PySCF's, by up to 0.6 eV, and some metals' were off by as large a share or more. A small shift whose initial- and final-state parts nearly cancel can be off by a larger one. A member with unlike atoms of an element gives the sort that its note names. Unless the quantity names an element, that atom can be of another element from one member to the next, as the one that binds comes first. Outside metals each face has its own zero, its vacuum level, so a change of binding energy between faces includes that of their potentials, and spectra wouldn't show it as it stands. Members can differ in their site and coverage, and their own records have the known errors."], "members": [{"member": "HfF4", "note": "4f7/2 of Hf in HfF4, bonded to 4 F, and to 3 O of the surface; counted from free HfF4's Hf bonded to 4 F; its sort is unchecked against measurements", "r²SCAN": -4.36, "HSE06": -4.43, "PBEsol": -4.4}, {"member": "HfCl4", "note": "4f7/2 of Hf in HfCl4, bonded to 4 Cl, and to 3 O of the surface; counted from free HfCl4's Hf bonded to 4 Cl; its sort is unchecked against measurements", "r²SCAN": -2.92, "HSE06": -2.94, "PBEsol": -2.97}, {"member": "HfBr4", "note": "4f7/2 of Hf in HfBr4, bonded to 4 Br, and to 3 O of the surface; counted from free HfBr4's Hf bonded to 4 Br; its sort is unchecked against measurements", "r²SCAN": -2.56, "HSE06": -2.56, "PBEsol": -2.58}, {"member": "HfI4", "note": "4f7/2 of Hf in HfI4, bonded to 4 I, and to 3 O of the surface; counted from free HfI4's Hf bonded to 4 I; its sort is unchecked against measurements", "r²SCAN": -2.06, "HSE06": -2.08, "PBEsol": -2.09}, {"member": "Hf(OMe)4", "note": "4f7/2 of Hf in Hf(OMe)4, bonded to 4 O, and to 3 O of the surface; counted from free Hf(OMe)4's Hf bonded to 4 O; its sort is unchecked against measurements", "r²SCAN": -1.39, "HSE06": -1.41, "PBEsol": -1.41}, {"member": "Hf(OEt)4", "note": "4f7/2 of Hf in Hf(OEt)4, bonded to 4 O, and to O of the surface; counted from free Hf(OEt)4's Hf bonded to 4 O; its sort is unchecked against measurements", "r²SCAN": -0.49, "HSE06": -0.5, "PBEsol": -0.5}, {"member": "Hf(MeCp)2Me(OMe)", "note": "4f7/2 of Hf in Hf(MeCp)2Me(OMe) (which has no bond to the surface), bonded to O and 11 C; counted from free Hf(MeCp)2Me(OMe)'s Hf bonded to O and 11 C; its sort is unchecked against measurements", "r²SCAN": -0.62, "HSE06": -0.63, "PBEsol": -0.65}, {"member": "Hf(OiPr)4", "note": "4f7/2 of Hf in Hf(OiPr)4, bonded to 4 O, and to O of the surface; counted from free Hf(OiPr)4's Hf bonded to 4 O; its sort is unchecked against measurements", "r²SCAN": -0.48, "HSE06": -0.48, "PBEsol": -0.49}, {"member": "Hf(NEtMe)4", "note": "4f7/2 of Hf in Hf(NEtMe)4, bonded to 4 N, and to O of the surface; counted from free Hf(NEtMe)4's Hf bonded to 4 N; its sort is unchecked against measurements", "r²SCAN": -0.4, "HSE06": -0.38, "PBEsol": -0.43}, {"member": "Hf(OtBu)4", "note": "4f7/2 of Hf in Hf(OtBu)4, bonded to 4 O, and to O of the surface; counted from free Hf(OtBu)4's Hf bonded to 4 O; its sort is unchecked against measurements", "r²SCAN": -0.49, "HSE06": -0.47, "PBEsol": -0.54}, {"member": "Hf(NEt2)4", "note": "4f7/2 of Hf in Hf(NEt2)4 (which has no bond to the surface), bonded to 4 N; counted from free Hf(NEt2)4's Hf bonded to 4 N; its sort is unchecked against measurements", "r²SCAN": -0.47, "HSE06": -0.48, "PBEsol": -0.49}], "agreement": {"margin": 0.1, "all methods": {"on_each_member's_sign": {"agree": 11, "disagree": 0}, "on_each_pair's_order": {"agree": 45, "disagree": 0, "too_close_to_tell": 10}}, "HSE06 against r²SCAN": {"on_each_member's_sign": {"agree": 11, "disagree": 0}, "on_each_pair's_order": {"agree": 45, "disagree": 0, "too_close_to_tell": 10}, "mean_difference": -0.0109, "mean_absolute_difference_as_percent_of_the_mean_size": 1.2, "mean_absolute_difference_in_changes_between_members_as_percent_of_their_mean_size": 1.8}, "PBEsol against r²SCAN": {"on_each_member's_sign": {"agree": 11, "disagree": 0}, "on_each_pair's_order": {"agree": 45, "disagree": 0, "too_close_to_tell": 10}, "mean_difference": -0.0282, "mean_absolute_difference_as_percent_of_the_mean_size": 1.9, "mean_absolute_difference_in_changes_between_members_as_percent_of_their_mean_size": 1.1}}}, {"quantity": "shift from the substrate's own line, of a surface atom that the species has changed, in eV", "methods_and_checks": ["Plane-wave PAW DFT in VASP 6.6.1, as the difference of total energies with and without a core hole, corrected on a surface for the hole's periodic images. Each functional takes the same structure, which r²SCAN+rVV10 in our DFT code relaxed, mostly from a learned potential's proposal. Each element's binding energies are tied to one measured line, so the functionals' agreement on their size shows little, and it's their changes between members that test them. The runs have a frozen core, and on our test molecules r²SCAN's 2p shifts of Al, Si, P and S were on average 6 to 7% larger than all-electron PySCF's, by up to 0.6 eV, and some metals' were off by as large a share or more. A small shift whose initial- and final-state parts nearly cancel can be off by a larger one. A member with unlike atoms of an element gives the sort that its note names. Unless the quantity names an element, that atom can be of another element from one member to the next, as the one that binds comes first. Outside metals each face has its own zero, its vacuum level, so a change of binding energy between faces includes that of their potentials, and spectra wouldn't show it as it stands. Members can differ in their site and coverage, and their own records have the known errors."], "members": [{"member": "HfF4", "note": "1s of surface O bonded to H and 2 Al, and to Hf of the species; its sort is unchecked against measurements", "r²SCAN": 1.71, "HSE06": 1.74, "PBEsol": 1.57}, {"member": "HfCl4", "note": "1s of surface O bonded to H and 2 Al, and to Hf of the species; its sort is unchecked against measurements", "r²SCAN": 1.91, "HSE06": 1.95, "PBEsol": 1.78}, {"member": "HfBr4", "note": "1s of surface O bonded to H and 2 Al, and to Hf of the species; its sort is unchecked against measurements", "r²SCAN": 1.91, "HSE06": 1.94, "PBEsol": 1.77}, {"member": "HfI4", "note": "1s of surface O bonded to H and 2 Al, and to Hf of the species; its sort is unchecked against measurements", "r²SCAN": 1.91, "HSE06": 1.94, "PBEsol": 1.77}, {"member": "Hf(OMe)4", "note": "1s of surface O bonded to H and 2 Al, and to Hf of the species; its sort is unchecked against measurements", "r²SCAN": 1.54, "HSE06": 1.57, "PBEsol": 1.41}, {"member": "Hf(OEt)4", "note": "1s of surface O bonded to H and 2 Al, and to Hf of the species; its sort is unchecked against measurements", "r²SCAN": 1.84, "HSE06": 1.87, "PBEsol": 1.69}, {"member": "Hf(OiPr)4", "note": "1s of surface O bonded to H and 2 Al, and to Hf of the species; its sort is unchecked against measurements", "r²SCAN": 1.76, "HSE06": 1.81, "PBEsol": 1.62}, {"member": "Hf(NEtMe)4", "note": "1s of surface O bonded to H and 2 Al, and to Hf of the species; its sort is unchecked against measurements", "r²SCAN": 1.41, "HSE06": 1.44, "PBEsol": 1.25}, {"member": "Hf(OtBu)4", "note": "1s of surface O bonded to H and Al, and to Hf of the species; its sort is unchecked against measurements", "r²SCAN": 2.01, "HSE06": 2.07, "PBEsol": 1.85}], "agreement": {"margin": 0.1, "all methods": {"on_each_member's_sign": {"agree": 9, "disagree": 0}, "on_each_pair's_order": {"agree": 25, "disagree": 0, "too_close_to_tell": 11}}, "HSE06 against r²SCAN": {"on_each_member's_sign": {"agree": 9, "disagree": 0}, "on_each_pair's_order": {"agree": 25, "disagree": 0, "too_close_to_tell": 11}, "mean_difference": 0.0367, "mean_absolute_difference_as_percent_of_the_mean_size": 2.1, "mean_absolute_difference_in_changes_between_members_as_percent_of_their_mean_size": 4.9}, "PBEsol against r²SCAN": {"on_each_member's_sign": {"agree": 9, "disagree": 0}, "on_each_pair's_order": {"agree": 25, "disagree": 0, "too_close_to_tell": 11}, "mean_difference": -0.143, "mean_absolute_difference_as_percent_of_the_mean_size": 8.1, "mean_absolute_difference_in_changes_between_members_as_percent_of_their_mean_size": 5.7}}}, {"quantity": "O 1s binding energy from the clean face's vacuum level, in eV", "methods_and_checks": ["Plane-wave PAW DFT in VASP 6.6.1, as the difference of total energies with and without a core hole, corrected on a surface for the hole's periodic images. Each functional takes the same structure, which r²SCAN+rVV10 in our DFT code relaxed, mostly from a learned potential's proposal. Each element's binding energies are tied to one measured line, so the functionals' agreement on their size shows little, and it's their changes between members that test them. The runs have a frozen core, and on our test molecules r²SCAN's 2p shifts of Al, Si, P and S were on average 6 to 7% larger than all-electron PySCF's, by up to 0.6 eV, and some metals' were off by as large a share or more. A small shift whose initial- and final-state parts nearly cancel can be off by a larger one. A member with unlike atoms of an element gives the sort that its note names. Unless the quantity names an element, that atom can be of another element from one member to the next, as the one that binds comes first. Outside metals each face has its own zero, its vacuum level, so a change of binding energy between faces includes that of their potentials, and spectra wouldn't show it as it stands. Members can differ in their site and coverage, and their own records have the known errors."], "members": [{"member": "Hf(OMe)4", "note": "1s of O in Hf(OMe)4, bonded to C and Hf; the mean of 1 at 534.49 and 3 at 535.08 in r²SCAN; its sort is unchecked against measurements", "r²SCAN": 534.93, "HSE06": 534.87, "PBEsol": 535.09}, {"member": "Hf(OEt)4", "note": "1s of O in Hf(OEt)4, bonded to C and Hf; its sort is unchecked against measurements", "r²SCAN": 535.79, "HSE06": 535.75, "PBEsol": 535.93}, {"member": "Hf(MeCp)2Me(OMe)", "note": "1s of O in Hf(MeCp)2Me(OMe) (which has no bond to the surface), bonded to C and Hf; its sort is unchecked against measurements", "r²SCAN": 535.58, "HSE06": 535.49, "PBEsol": 535.72}, {"member": "Hf(OiPr)4", "note": "1s of O in Hf(OiPr)4, bonded to C and Hf; its sort is unchecked against measurements", "r²SCAN": 535.65, "HSE06": 535.57, "PBEsol": 535.8}, {"member": "Hf(OtBu)4", "note": "1s of O in Hf(OtBu)4, bonded to C and Hf; its sort is unchecked against measurements", "r²SCAN": 534.71, "HSE06": 534.66, "PBEsol": 534.88}], "agreement": {"margin": 0.1, "all methods": {"on_each_member's_sign": {"agree": 5, "disagree": 0}, "on_each_pair's_order": {"agree": 9, "disagree": 0, "too_close_to_tell": 1}}, "HSE06 against r²SCAN": {"on_each_member's_sign": {"agree": 5, "disagree": 0}, "on_each_pair's_order": {"agree": 9, "disagree": 0, "too_close_to_tell": 1}, "mean_difference": -0.064, "mean_absolute_difference_as_percent_of_the_mean_size": 0.0, "mean_absolute_difference_in_changes_between_members_as_percent_of_their_mean_size": 4.5}, "PBEsol against r²SCAN": {"on_each_member's_sign": {"agree": 5, "disagree": 0}, "on_each_pair's_order": {"agree": 9, "disagree": 0, "too_close_to_tell": 1}, "mean_difference": 0.152, "mean_absolute_difference_as_percent_of_the_mean_size": 0.0, "mean_absolute_difference_in_changes_between_members_as_percent_of_their_mean_size": 2.8}}}, {"quantity": "C 1s binding energy from the clean face's vacuum level, in eV", "methods_and_checks": ["Plane-wave PAW DFT in VASP 6.6.1, as the difference of total energies with and without a core hole, corrected on a surface for the hole's periodic images. Each functional takes the same structure, which r²SCAN+rVV10 in our DFT code relaxed, mostly from a learned potential's proposal. Each element's binding energies are tied to one measured line, so the functionals' agreement on their size shows little, and it's their changes between members that test them. The runs have a frozen core, and on our test molecules r²SCAN's 2p shifts of Al, Si, P and S were on average 6 to 7% larger than all-electron PySCF's, by up to 0.6 eV, and some metals' were off by as large a share or more. A small shift whose initial- and final-state parts nearly cancel can be off by a larger one. A member with unlike atoms of an element gives the sort that its note names. Unless the quantity names an element, that atom can be of another element from one member to the next, as the one that binds comes first. Outside metals each face has its own zero, its vacuum level, so a change of binding energy between faces includes that of their potentials, and spectra wouldn't show it as it stands. Members can differ in their site and coverage, and their own records have the known errors."], "members": [{"member": "Hf(OMe)4", "note": "1s of C in Hf(OMe)4, bonded to 3 H and O; its sort is unchecked against measurements", "r²SCAN": 289.92, "HSE06": 289.91, "PBEsol": 289.89}, {"member": "Hf(OEt)4", "note": "1s of C in Hf(OEt)4, bonded to 2 H, O and C; its sort is unchecked against measurements", "r²SCAN": 290.94, "HSE06": 290.96, "PBEsol": 290.92}, {"member": "Hf(MeCp)2Me(OMe)", "note": "1s of C in Hf(MeCp)2Me(OMe) (which has no bond to the surface), bonded to H, 2 C and Hf; its sort is unchecked against measurements", "r²SCAN": 289.03, "HSE06": 289.11, "PBEsol": 289.09}, {"member": "Hf(OiPr)4", "note": "1s of C in Hf(OiPr)4, bonded to H, O and 2 C; its sort is unchecked against measurements", "r²SCAN": 290.85, "HSE06": 290.9, "PBEsol": 290.87}, {"member": "Hf(NEtMe)4", "note": "1s of C in Hf(NEtMe)4, bonded to 3 H and N; its sort is unchecked against measurements", "r²SCAN": 289.56, "HSE06": 289.57, "PBEsol": 289.53}, {"member": "Hf(OtBu)4", "note": "1s of C in Hf(OtBu)4, bonded to O and 3 C; its sort is unchecked against measurements", "r²SCAN": 290.42, "HSE06": 290.47, "PBEsol": 290.5}, {"member": "Hf(NEt2)4", "note": "1s of C in Hf(NEt2)4 (which has no bond to the surface), bonded to 2 H, N and C; its sort is unchecked against measurements", "r²SCAN": 289.93, "HSE06": 289.97, "PBEsol": 289.91}], "agreement": {"margin": 0.1, "all methods": {"on_each_member's_sign": {"agree": 7, "disagree": 0}, "on_each_pair's_order": {"agree": 19, "disagree": 0, "too_close_to_tell": 2}}, "HSE06 against r²SCAN": {"on_each_member's_sign": {"agree": 7, "disagree": 0}, "on_each_pair's_order": {"agree": 19, "disagree": 0, "too_close_to_tell": 2}, "mean_difference": 0.0343, "mean_absolute_difference_as_percent_of_the_mean_size": 0.0, "mean_absolute_difference_in_changes_between_members_as_percent_of_their_mean_size": 4.3}, "PBEsol against r²SCAN": {"on_each_member's_sign": {"agree": 7, "disagree": 0}, "on_each_pair's_order": {"agree": 19, "disagree": 0, "too_close_to_tell": 2}, "mean_difference": 0.00857, "mean_absolute_difference_as_percent_of_the_mean_size": 0.0, "mean_absolute_difference_in_changes_between_members_as_percent_of_their_mean_size": 6.2}}}, {"quantity": "N 1s binding energy from the clean face's vacuum level, in eV", "methods_and_checks": ["Plane-wave PAW DFT in VASP 6.6.1, as the difference of total energies with and without a core hole, corrected on a surface for the hole's periodic images. Each functional takes the same structure, which r²SCAN+rVV10 in our DFT code relaxed, mostly from a learned potential's proposal. Each element's binding energies are tied to one measured line, so the functionals' agreement on their size shows little, and it's their changes between members that test them. The runs have a frozen core, and on our test molecules r²SCAN's 2p shifts of Al, Si, P and S were on average 6 to 7% larger than all-electron PySCF's, by up to 0.6 eV, and some metals' were off by as large a share or more. A small shift whose initial- and final-state parts nearly cancel can be off by a larger one. A member with unlike atoms of an element gives the sort that its note names. Unless the quantity names an element, that atom can be of another element from one member to the next, as the one that binds comes first. Outside metals each face has its own zero, its vacuum level, so a change of binding energy between faces includes that of their potentials, and spectra wouldn't show it as it stands. Members can differ in their site and coverage, and their own records have the known errors."], "members": [{"member": "Hf(NEtMe)4", "note": "1s of N in Hf(NEtMe)4, bonded to 2 C and Hf; the mean of 1 at 401.39 and 3 at 401.82 in r²SCAN; its sort is unchecked against measurements", "r²SCAN": 401.71, "HSE06": 401.74, "PBEsol": 401.9}, {"member": "Hf(NEt2)4", "note": "1s of N in Hf(NEt2)4 (which has no bond to the surface), bonded to 2 C and Hf; its sort is unchecked against measurements", "r²SCAN": 401.89, "HSE06": 401.93, "PBEsol": 402.05}], "agreement": {"margin": 0.1, "all methods": {"on_each_member's_sign": {"agree": 2, "disagree": 0}, "on_each_pair's_order": {"agree": 1, "disagree": 0}}, "HSE06 against r²SCAN": {"on_each_member's_sign": {"agree": 2, "disagree": 0}, "on_each_pair's_order": {"agree": 1, "disagree": 0}, "mean_difference": 0.035, "mean_absolute_difference_as_percent_of_the_mean_size": 0.0, "mean_absolute_difference_in_changes_between_members_as_percent_of_their_mean_size": 5.6}, "PBEsol against r²SCAN": {"on_each_member's_sign": {"agree": 2, "disagree": 0}, "on_each_pair's_order": {"agree": 1, "disagree": 0}, "mean_difference": 0.175, "mean_absolute_difference_as_percent_of_the_mean_size": 0.0, "mean_absolute_difference_in_changes_between_members_as_percent_of_their_mean_size": 16.7}}}]}